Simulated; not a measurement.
{"formula": "Pd(SO4)2", "space_group": "C2/m", "property": "large polarons", "method": {"name": "r²SCAN+rVV10, by Fröhlich's model and Feynman's solution of it, from the band masses, the Born charges and the vibrations at Γ, with the response to a field in r²SCAN", "program": "dft", "known_error": "In our tests on six simple semiconductors and halides, the electrons' coupling lay within 20% of the value that follows from measurements in five (listed by Devreese, arXiv:cond-mat/0004497) and was half of it in CuCl (whose measured phonon we took from memory), and holes, edges of d or f bands and compounds of Pb, Bi or Po weren't tested."}, "notes": ["Masses are in electron masses, at the polar phonons' energy from each band edge, and α is the Fröhlich coupling. The model leaves out short-range forces, which can trap a carrier whatever its α.", "Here k is in the reciprocal vectors of the cell that is given.", "The remaining notes are on the crystal's structure and ground state.", "In our tests on compounds of Rh, Ir, Pd, Pt or Au with oxygen or a halogen, the gap in r²SCAN+rVV10 was typically 30 to 50% narrower than HSE06's, which may itself be too wide."], "caution": "The crystal's structure or ground state is in some doubt; see the notes after the results.", "values": {"electron_frohlich_coupling": 2.1, "electron_polaron_binding_meV": 162, "electron_polaron_mass_m_e": 6.5, "hole_frohlich_coupling": null, "hole_polaron_binding_meV": null, "hole_polaron_mass_m_e": null, "mean_longitudinal_polar_phonon_meV": 77}, "structure": {"cell": {"a": 9.518, "b": 6.59, "c": 4.55, "beta": 100.8}, "sites": [["Pd", "2a", 0, 0, 0], ["S", "4i", 0.1966, 0, 0.6576], ["O", "4i", 0.1748, 0, 0.321], ["O", "4i", 0.3467, 0, 0.7636], ["O", "8j", 0.115, 0.1754, 0.7654]], "relaxed_in": "r²SCAN+rVV10", "starting_structure": "a calculated one from the Alexandria database"}, "ground_state": {"method": "r²SCAN+rVV10", "program": "dft", "energy_above_hull_meV_per_atom": 0, "magnetic_order": "none"}, "notes_on_the_results": {"notes": ["ε∞ is 4.12 and ε₀ is 6.75, and 1/ε∞ − 1/ε₀, as a mean over directions, is 0.0806. The longitudinal polar modes that screen most lie between 38 and 133 meV. One mean stands for them only roughly.", "Electrons, at the zone-boundary point k = (1, 0, −0.5): the conductivity mass is 4.1, and α uses ⟨√m⟩² = 3.5. Summed over the polar modes, α is 2.10, and with a mean phonon of 75 meV the length √(ħ/2mω) is 3.8 Å. The polaron is bound by 162 meV, and its mass is 6.5. With the band's anisotropy, the coupling adds to the polaron's mass, to first order, as α = 2.33 would in a round band. By direction and band, the masses run from about 2.1 to 7.7 or more, so one mass stands for them only roughly. So heavy a carrier, with so short a length, may really be a small polaron, which this model doesn't describe.", "Holes, at Γ: the conductivity mass is 8.9, and α uses ⟨√m⟩² = 10. Summed over the polar modes, α is 3.41, and with a mean phonon of 75 meV the length √(ħ/2mω) is 2.2 Å. The polaron is bound by 268 meV, and its mass is 31. With the band's anisotropy, the coupling adds to the polaron's mass, to first order, as α = 5.58 would in a round band. By direction and band, the masses run from about 2.7 to 37 or more, so one mass stands for them only roughly. The polaron's binding and mass are unsure, and α is rough, since the length is too short for a model that treats the crystal as a continuum. Many carriers would lie further from the edge than the band was followed, so the conductivity mass and the polaron's mass are rough. None of these numbers for the holes counts as a value, since in r²SCAN+rVV10 another valley at a point near k = (1, 0.01, 0), or a flat stretch of the band, lies within 0.05 eV of their edge, and the model leaves that out.", "Each band within 0.12 eV of an edge is calculated out to 0.4 Å⁻¹ from it, and interpolated smoothly between the calculated directions. The conductivity mass is from the carriers' mean squared speed in those bands, by Boltzmann's weights. Their kT is set to two fifths of the phonons' energy, so that a parabolic band's current would be carried at that energy.", "For the coupling and the range of masses, a band is taken as a parabola in each direction, which understates α and the polaron's mass where it flattens further out. Where it doesn't reach the phonons' energy, the parabola is fitted where it comes nearest to that, and is rough. In the coupling, a split-off band counts by its Boltzmann factor at 300 K, or is left out if it's over 0.04 eV away and flat in some direction. A polaron's mass is the conductivity mass times the factor that Feynman's whole solution gives for the ellipsoid that best fits its band.", "The remaining notes are on the crystal's structure and ground state.", "Learned potentials relaxed some other structures of this formula and put them higher, and DFT didn't calculate them, so one may still be lower."]}, "run_times": {"this_property": ["r²SCAN+rVV10 finite-difference Γ-point phonons with their ground state (11 atoms, 105 k-points): 33 s on 16 vCPUs (AMD EPYC).", "r²SCAN DFPT permittivity and Born charges with their ground state (11 atoms, 105 k-points, further k-points of its own for the field's response): 18 s on 16 vCPUs (AMD EPYC).", "r²SCAN+rVV10 single point with band energies, 2 runs (11 atoms, 64 k-points, bands at 105 k-points): 10 to 11 s each on 16 vCPUs (Intel Xeon).", "r²SCAN+rVV10 single point with band energies, 3 runs (11 atoms, 64 k-points, bands at 5 k-points): 5 to 15 s each on 4 vCPUs, summing to 34 s.", "Together these used 21 vCPU-minutes."]}}